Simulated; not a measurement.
{"formula": "Ca2PdP3", "space_group": "Fmmm", "property": "Bader charges", "method": {"name": "r²SCAN, with Bader's analysis of the density", "program": "our DFT code", "known_error": "In our tests on over 100 crystals, our DFT code's and VASP's mean charges of an element differed by 0.01 e in the median, and by about 0.3 e at most, in perchlorates, where our DFT code's match a calculation with all the electrons."}, "notes": ["Sites are numbered by element in the order of the structure's list, and are given only where an element's atoms differ by 0.05 e or more.", "A Bader charge is not an oxidation state: in a salt it's usually smaller, and in an alloy it also counts how the atoms share the space.", "Our own script averages the atoms' charges, and gives any maximum of the density on a bond between two like atoms of a non-metal or metalloid to those atoms.", "Electrons between the atoms, as in an electride, count as an atom's unless the density has a maximum there."], "values": {"mean_charges_e": {"Ca": 1.44, "Pd": -0.63, "P": -0.75}, "charges_of_unlike_sites_e": {"P1": -0.79, "P2": -0.73}, "mean_basin_volumes_Å3": {"Ca": 13.5, "Pd": 22.9, "P": 23.2}}, "structure": {"cell": {"a": 8.266, "b": 8.778, "c": 13.16}, "sites": [["Ca", "8f", 0.25, 0.25, 0.25], ["Ca", "8g", 0.2453, 0, 0], ["Pd", "8i", 0, 0, 0.3244], ["P", "8i", 0, 0, 0.147], ["P", "16m", 0, 0.2276, 0.4171]], "relaxed_in": "r²SCAN", "starting_structure": "a calculated one from the Alexandria database"}, "ground_state": {"method": "r²SCAN", "program": "our DFT code", "energy_above_hull_meV_per_atom": 115, "magnetic_order": "none"}, "notes_on_the_results": {"notes": ["The remaining notes are on the crystal's structure and ground state.", "Another structure of this formula, one built by analogy with a form of Ba₂PdP₃, in space group P2_1/c, lies 56 meV per atom below the crystal."]}, "run_times": {"this_property": ["Our DFT code, r²SCAN single point with Bader charges (12 atoms, 400 k-points): 13 s on 16 vCPUs (Intel Xeon)."]}}